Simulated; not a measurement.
{"property": "core-level binding energies and their shifts (XPS)", "surface": "Si₀.₅Ge₀.₅(100)-(2×1), with one H on each dimer atom", "species": "Hf(OMe)4 (tetramethoxohafnium), after a reaction on the surface. Its Hf is bonded to 1 Ge of the surface; 1 of its O is bonded to 1 Si of the surface. It has gone into one of the slab's bonds. Within the slab 1 Ge–Si bond opened.", "structure_from": "r²SCAN+rVV10 in our DFT code relaxed it, after a search with a learned potential. That search was for the whole adsorbate and met this product on the way, so other products may lie lower, and the barrier to it wasn't calculated. In that functional it lies at -0.62 eV from the clean slab and the free adsorbate.", "series": ["Core levels of the products of the adsorption of compounds of Hf on Si₀.₅Ge₀.₅(100)-(2×1), with one H on each dimer atom, changing the ligands", "Core levels of the products of the adsorption of Hf(OMe)4 on H-ended (100) faces, changing the semiconductor"], "slab": "The slab was cut from the bulk crystal, with 7 atomic layers and an H-capped back. The lowest 2 layers and their H are held. Here its cell has 28 Si, 28 Ge, 36 H, Hf, 4 C and 4 O in all, on 1.22 nm², which makes 0.82 of the added species per nm². The alloy is one random arrangement, with each layer half Ge and every dimer Si–Ge, whereas Ge gathers at a real face.", "definition": "A binding energy is the energy that takes one electron out of that atom's core shell, with the other electrons relaxed and the nuclei held, as in the main line of an X-ray photoelectron spectrum (XPS). It counts from the clean face's vacuum level, with the substrate's own lines held where they are on the clean face, as spectra are aligned in practice. A measured spectrum counts from the sample's Fermi level, and so lies several eV lower, so it's the distances between the lines here, the substrate's included, that compare with one. A shift is this line less the other, so that a positive one is a higher binding energy. Its initial-state part is the change in the depth of the shell's Kohn–Sham level without a hole, and its final-state part is the rest, which is negative where the hole is better screened. Satellites, multiplets and vibrations are left out.", "method": "Plane-wave PAW DFT in VASP 6.6.1, in r²SCAN, HSE06 and PBEsol, all on that one structure, with a cutoff of 450 eV, real-space projectors, Gaussian smearing of 0.05 eV, a shifted 2×2 mesh, and the Coulomb kernel cut off across the vacuum. The PAW files are Si_GW, Ge_d, H, Hf_sv_GW, C and O. Each energy is the difference of two self-consistent total energies, with and without the hole (ΔSCF). The hole is spherical and has no spin, and the rest of the core is frozen. The runs have no spin. The electron leaves the slab. Our own classical correction turns the thin slab, with a hole in every cell, into a thick solid with one hole. It treats the hole as a charge in a layered dielectric (after Komsa and Pasquarello, Phys. Rev. Lett. 110, 095505, 2013), whose permittivity is the slab's own answer to a field in r²SCAN. With a hole the bands' fillings are held, with few or no empty bands, so VASP's warnings of too few bands and of their order are expected. The energy is minimised until a step gains under 3 meV, or for at most 16 steps (twice, if those still gain over 30), in PBEsol from the ground state's orbitals, and then in each other functional from the last one's. That aims at the state which grows out of the ground state, though where the hole pulls an empty level down, electrons can drift into it. Ge's 3d shell is in the valence, so a hole in its 3p shell stands in for one in 3d. HSE06 took one point of that mesh, plus r²SCAN's change from there to the whole mesh. Charges are Bader's, from critic2, and count the hole's own. They're only a rough guide to a shift, since a hole makes its atom's basin swell, and the border between two atoms of one element moves easily. So a species' gain of Bader electrons overstates what the hole draws from the slab, most of all where its atom is bonded to the surface. A bond here is a distance within about 0.4 Å of the sum of two covalent radii.", "scale": "The calculation gives only differences, so each functional is made to match one measured line of each element, which no shift depends on: Hf 4f7/2 at 14.2 eV from the Fermi level in hafnium (as given by the X-Ray Data Booklet), with HSE06 made to match r²SCAN on HfCl4 gas instead; O 1s at 539.9 eV in H2O gas (as given by Ozaki et al., 2016); C 1s at 290.84 eV in CH4 gas (as given by Wang and Chong, 2025); Si 2p3/2 at 107.1 eV in SiH4 gas (our estimate from the 107.3 eV that Ozaki et al., 2016 give for Si 2p, which we take for the doublet's centre); Ge 3d5/2 at 36.85 eV in GeH4 gas (our estimate from the unresolved doublet's 36.9 eV in Perry and Jolly, 1973, on a later calibration). ", "known_errors": "Our lab check was on bare and ended faces of Si, Ge, diamond and SiC, small organic molecules on Si and Ge, and bare III–V faces. r²SCAN missed 31 measured shifts between two lines of one element in one sample by 0.12 eV on average, or 25% of their mean size (HSE06 by 0.12 eV and PBEsol by 0.14 eV), and by 0.6 at most, and had the right sign in 24 of the 25 of 0.2 eV or more. It missed 6 distances between lines of unlike elements by 0.17 eV on average, or 0.06% (HSE06 by 0.16 eV and PBEsol by 0.24 eV), and by 0.3 at most. In a change of those from one species or surface to another it missed by 0.23 eV, or 25% of the changes' mean size. That met our own marks. It had no case like this one, with such a species on this sort of substrate, so these values' errors may be larger. A transition metal's own line in a compound is less sure: r²SCAN missed 6 measured shifts of Ti, Cr, Fe and Co between gases by 0.45 eV on average, or 18% (HSE06 by 0.30 eV). The scale of Hf is set in a metallic crystal, and carries over to other materials less well. On such scales r²SCAN's binding energies of gases were off from measurements by -0.1 to +0.1 eV for Sn, -1.2 to -0.3 eV for Ti, -1.1 to -0.3 eV for Cr, +0.3 to +0.4 eV for Fe and +0.2 to +0.9 eV for Co (at most 0.3%), and no other element was tested. A distance between such a line and another element's has that error too, and shifts between like compounds should be surer. On the molecules by which we chose the PAW files, r²SCAN's shifts differed on average from those of all-electron PySCF, whose whole core relaxes, by 0.04 eV for Hf (2%; 3 molecules; 0.25 eV in the final-state part alone), 0.03 eV for O (2%; 8 molecules; 0.05 eV in the final-state part alone), 0.05 eV for C (1%; 10 molecules; 0.03 eV in the final-state part alone), 0.18 eV for Si (7%; 6 molecules; 0.11 eV in the final-state part alone) and 0.04 eV for Ge (1%; 5 molecules; 0.10 eV in the final-state part alone). In tests on a few insulators and semiconductors, a line moved by 0.03 eV on average and 0.16 at most with the holes twice as far apart, at the same coverage (21 holes, in PBEsol); by 0.03 eV on average and 0.10 at most with a thicker slab (9 holes, in PBEsol); by 0.01 eV on average and 0.08 at most with a finer k-mesh (15 holes, in PBEsol); by 0.03 eV on average and 0.13 at most with a cutoff of 600 eV and exact projectors (9 holes, in r²SCAN). Between our thin slabs of one compound, the distance of the substrate's own lines from each other varies by up to about 0.4 eV (0.7 in SrTiO₃). No shift of a surface species from a free molecule was checked against measurements, and such a one also has the error of the face's vacuum level. The lines are for this coverage, and include the field of the species in the other cells. In three PBEsol tests outside metals, a quarter of the coverage moved a line by 0.14 to 0.37 eV, or 14 to 27% of the species' change to the vacuum level. A line also depends on its structure: bonds 0.02 Å shorter moved one molecule's Hf 4f by 0.22 eV.", "substrate": {"about": "Its own lines are of a hole on one atom near the clean slab's middle, which is only 4 Å under its outermost atoms, moved by their initial-state shifts to the mean of that element's atoms there.", "binding_energy_eV": {"Si 2p3/2": {"r²SCAN": 103.95, "HSE06": 104.0, "PBEsol": 104.08}, "Ge 3d5/2": {"r²SCAN": 33.63, "HSE06": 33.68, "PBEsol": 33.69}}, "standard_deviation_of_those_atoms'_levels_in_r²SCAN_eV": {"Si": 0.18, "Ge": 0.12}, "electronic_permittivity_in_the_slab's_middle_in_r²SCAN": 12.4, "change_of_the_vacuum_level_from_the_clean_face's_in_r²SCAN_eV": -0.74}, "lines": [{"line": "Hf 4f7/2", "atom": "Hf1", "which_is": "Hf in C4H12HfO4, bonded to 4 O, and to Ge of the surface", "atoms_like_it_with_itself": 1, "bond_lengths_ang": {"O": [1.9, 1.92, 1.95, 2.29], "surface Ge": [2.79]}, "height_over_the_clean_face's_outermost_heavy_atom_ang": 2.6, "binding_energy_eV": {"r²SCAN": 20.82, "HSE06": 20.76, "PBEsol": 20.51}, "shifts": [{"from": "free Hf(OMe)4's Hf bonded to 4 O", "eV": {"r²SCAN": -0.71, "HSE06": -0.78, "PBEsol": -0.69}, "initial-state_part_in_r²SCAN_eV": 1.07, "final-state_part_in_r²SCAN_eV": -1.78}], "in_r²SCAN": {"bader_charge_without_and_with_the_hole_e": [2.42, 2.38], "species'_gain_of_bader_electrons_with_the_hole": 0.47, "correction_for_the_hole's_images_already_included_eV": 2.92}}, {"line": "O 1s", "atom": "O2", "which_is": "O in C4H12HfO4, bonded to C and Hf, and to Si of the surface", "atoms_like_it_with_itself": 1, "bond_lengths_ang": {"C": [1.46], "Hf": [2.29], "surface Si": [1.72]}, "height_over_the_clean_face's_outermost_heavy_atom_ang": 1.6, "binding_energy_eV": {"r²SCAN": 537.68, "HSE06": 537.64, "PBEsol": 537.68}, "shifts": [{"from": "free Hf(OMe)4's O bonded to C and Hf", "eV": {"r²SCAN": 0.79, "HSE06": 0.76, "PBEsol": 0.67}, "initial-state_part_in_r²SCAN_eV": 2.44, "final-state_part_in_r²SCAN_eV": -1.65}], "in_r²SCAN": {"bader_charge_without_and_with_the_hole_e": [-1.4, -0.83], "species'_gain_of_bader_electrons_with_the_hole": 0.2, "correction_for_the_hole's_images_already_included_eV": 2.74}}, {"line": "C 1s", "atom": "C3", "which_is": "C in C4H12HfO4, bonded to 3 H and O", "atoms_like_it_with_itself": 3, "bond_lengths_ang": {"H": [1.09, 1.09, 1.1], "O": [1.4]}, "height_over_the_clean_face's_outermost_heavy_atom_ang": 3.0, "binding_energy_eV": {"r²SCAN": 291.2, "HSE06": 291.19, "PBEsol": 291.14}, "shifts": [{"from": "free Hf(OMe)4's C bonded to 3 H and O", "eV": {"r²SCAN": -0.77, "HSE06": -0.82, "PBEsol": -0.79}, "initial-state_part_in_r²SCAN_eV": 0.67, "final-state_part_in_r²SCAN_eV": -1.44}], "in_r²SCAN": {"bader_charge_without_and_with_the_hole_e": [0.55, -0.52], "species'_gain_of_bader_electrons_with_the_hole": 0.12, "range_of_the_like_atoms'_initial-state_shifts_from_this_one_eV": [-0.19, 0.12], "correction_for_the_hole's_images_already_included_eV": 3.0}}, {"line": "C 1s", "atom": "C4", "which_is": "C in C4H12HfO4, bonded to 3 H and O", "atoms_like_it_with_itself": 1, "bond_lengths_ang": {"H": [1.09, 1.09, 1.09], "O": [1.46]}, "height_over_the_clean_face's_outermost_heavy_atom_ang": 2.6, "doubt": "Its energy was slow to settle, probably as electrons drifted into a level that the hole pulls down. So every functional's value may include some or all of that transfer, and a measured line may be split, or lie higher. ", "binding_energy_eV": {"r²SCAN": 291.53, "HSE06": 291.57, "PBEsol": 291.38}, "shifts": [{"from": "free Hf(OMe)4's C bonded to 3 H and O", "eV": {"r²SCAN": -0.44, "HSE06": -0.44, "PBEsol": -0.56}, "initial-state_part_in_r²SCAN_eV": 1.26, "final-state_part_in_r²SCAN_eV": -1.7}], "in_r²SCAN": {"bader_charge_without_and_with_the_hole_e": [0.33, -0.66], "species'_gain_of_bader_electrons_with_the_hole": 0.2, "correction_for_the_hole's_images_already_included_eV": 2.89}}, {"line": "O 1s", "atom": "O5", "which_is": "O in C4H12HfO4, bonded to C and Hf", "atoms_like_it_with_itself": 1, "bond_lengths_ang": {"C": [1.4], "Hf": [1.95]}, "height_over_the_clean_face's_outermost_heavy_atom_ang": 3.1, "binding_energy_eV": {"r²SCAN": 535.95, "HSE06": 535.88, "PBEsol": 536.04}, "shifts": [{"from": "free Hf(OMe)4's O bonded to C and Hf", "eV": {"r²SCAN": -0.94, "HSE06": -0.99, "PBEsol": -0.96}, "initial-state_part_in_r²SCAN_eV": 0.56, "final-state_part_in_r²SCAN_eV": -1.5}], "in_r²SCAN": {"bader_charge_without_and_with_the_hole_e": [-1.22, -0.71], "species'_gain_of_bader_electrons_with_the_hole": 0.23, "correction_for_the_hole's_images_already_included_eV": 3.04}}, {"line": "O 1s", "atom": "O6", "which_is": "O in C4H12HfO4, bonded to C and Hf", "atoms_like_it_with_itself": 2, "bond_lengths_ang": {"C": [1.4], "Hf": [1.92]}, "height_over_the_clean_face's_outermost_heavy_atom_ang": 3.7, "binding_energy_eV": {"r²SCAN": 536.48, "HSE06": 536.41, "PBEsol": 536.58}, "shifts": [{"from": "free Hf(OMe)4's O bonded to C and Hf", "eV": {"r²SCAN": -0.41, "HSE06": -0.47, "PBEsol": -0.43}, "initial-state_part_in_r²SCAN_eV": 0.95, "final-state_part_in_r²SCAN_eV": -1.36}], "in_r²SCAN": {"bader_charge_without_and_with_the_hole_e": [-1.22, -0.7], "species'_gain_of_bader_electrons_with_the_hole": 0.23, "range_of_the_like_atoms'_initial-state_shifts_from_this_one_eV": [0.0, 0.05], "correction_for_the_hole's_images_already_included_eV": 3.16}}, {"line": "Si 2p3/2", "atom": "Si7", "which_is": "surface Si bonded to H, Si and Ge, and to O of the species", "atoms_like_it_with_itself": 1, "bond_lengths_ang": {"H": [1.49], "Si": [2.35], "Ge": [2.39], "species O": [1.72]}, "height_over_the_clean_face's_outermost_heavy_atom_ang": 0.0, "binding_energy_eV": {"r²SCAN": 105.27, "HSE06": 105.34, "PBEsol": 105.23}, "shifts": [{"from": "the substrate's own line", "eV": {"r²SCAN": 1.32, "HSE06": 1.34, "PBEsol": 1.15}, "initial-state_part_in_r²SCAN_eV": 0.77, "final-state_part_in_r²SCAN_eV": 0.55}], "in_r²SCAN": {"bader_charge_without_and_with_the_hole_e": [1.34, 0.59], "correction_for_the_hole's_images_already_included_eV": 2.48}}, {"line": "Ge 3d5/2", "atom": "Ge8", "which_is": "surface Ge bonded to H and 2 Ge, and to Hf of the species", "atoms_like_it_with_itself": 1, "bond_lengths_ang": {"H": [1.56], "Ge": [2.44, 2.44], "species Hf": [2.79]}, "height_over_the_clean_face's_outermost_heavy_atom_ang": 0.2, "binding_energy_eV": {"r²SCAN": 33.24, "HSE06": 33.3, "PBEsol": 33.31}, "shifts": [{"from": "the substrate's own line", "eV": {"r²SCAN": -0.4, "HSE06": -0.39, "PBEsol": -0.37}, "initial-state_part_in_r²SCAN_eV": -0.6, "final-state_part_in_r²SCAN_eV": 0.2}], "in_r²SCAN": {"bader_charge_without_and_with_the_hole_e": [-0.03, -0.17], "correction_for_the_hole's_images_already_included_eV": 2.5}}], "agreement_of_the_functionals": {"shifts_whose_sign_they_agree_on": 8, "shifts_whose_sign_they_disagree_on": 0, "their_mean_span": "0.09 eV, or 12% of the shifts' mean size"}, "clean_face's_top_atoms'_binding_energies_in_r²SCAN_eV": ["Ge bonded to H, 2 Ge and Si, 0.0 Å deep: 33.85", "Si bonded to H and 3 Ge, 0.0 Å deep: 104.17", "Ge bonded to H, 2 Si and Ge, 0.0 Å deep: 33.84", "Ge bonded to H and 3 Si, 0.0 Å deep: 33.86", "Si bonded to H, Si and 2 Ge, 0.1 Å deep: 104.14", "Si bonded to H, 2 Si and Ge, 0.1 Å deep: 104.13", "Ge bonded to Si and 3 Ge, 1.2 Å deep: 33.63", "Si bonded to Si and 3 Ge, 1.3 Å deep: 103.95"], "structure": {"about": "In Å, with z along the outward normal. The atoms with lines are numbered, and the rest of the species and the slab's nearest atoms follow.", "cell_ang": [[11.067, 0.0, 0.0], [0.0, 11.067, 0.0], [0.0, 0.0, 25.0]], "atoms": ["Hf1 0.00 0.00 0.00", "O2 -0.80 1.89 -1.03", "C3 1.03 -3.07 0.43", "C4 -1.19 2.86 -0.01", "O5 -1.87 -0.17 0.52", "O6 1.09 1.06 1.17", "Si7 -1.44 2.24 -2.59", "Ge8 1.34 -0.61 -2.37", "C -2.60 -1.02 1.37", "H -3.60 -1.19 0.96", "H -2.10 -1.99 1.48", "H -2.71 -0.57 2.36", "H -0.55 2.71 0.85", "H -1.05 3.87 -0.40", "H -2.24 2.70 0.26", "O 0.54 -1.77 0.45", "H 1.81 -3.20 1.19", "H 1.47 -3.31 -0.55", "H 0.23 -3.79 0.63", "C 2.04 1.13 2.20", "H 2.35 0.13 2.51", "H 2.92 1.68 1.86", "H 1.61 1.65 3.07", "H -2.50 3.24 -2.25", "H 2.42 -1.64 -1.92", "H -4.09 -0.99 -1.17", "Si 0.10 3.41 -3.92", "Ge -2.66 0.57 -3.78", "Ge 0.01 -2.08 -3.80", "Ge 2.73 0.70 -3.88", "H -1.55 -3.46 -1.24", "H 1.50 4.67 -1.19", "H 4.36 -3.56 -1.28", "H 3.96 2.16 -1.21", "H -4.22 5.06 -1.18", "Ge -3.63 -1.33 -2.59"]}, "run_times": ["the ground state of a slab in VASP, in PBEsol and then r²SCAN, with its answer to a field (101 atoms): 1,193 s on 16 vCPUs (AMD EPYC).", "the ground state of a slab in VASP, in PBEsol and then r²SCAN and then HSE06 (101 atoms): 1,925 s on 16 vCPUs (AMD EPYC).", "a core hole of a slab in VASP, in PBEsol and then r²SCAN, 8 runs (101 atoms): 385 to 757 s each on 16 vCPUs (AMD EPYC, Intel Xeon).", "a core hole of a slab in VASP, in PBEsol and then r²SCAN and then HSE06, 8 runs (101 atoms): 1,039 to 1,523 s each on 16 vCPUs (AMD EPYC, Intel Xeon)."]}